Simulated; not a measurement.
{"formula": "K2BiGaI6", "space_group": "R3", "property": "orbital make-up of the electronic states", "method": {"name": "r²SCAN+rVV10, with Löwdin's projections of the states", "program": "our DFT code", "known_error": "In our tests on 61 crystals, our DFT code and VASP agreed within 0.05 eV on a centre and 1 point on a share nine times in ten, but another choice of orbitals often changes a share by 10 to 60% of itself, and typically moves a centre by 0.1 eV, or by 0.3 for an early metal's d and 0.7 for a metal's p."}, "notes": ["Our DFT code projects the states on free atoms' orbitals, made orthogonal by Löwdin's method, and our own script averages over energy, so counts and shares are approximate.", "A shell's centre is the mean energy of the middle 80% of its filled states, over all its element's atoms, and its marks are the means around their 10% and 90% points. Its count includes its share of the bonds, so a formally empty shell has one too.", "Energies are from the valence-band top, and states are counted down to −17 eV. A shell may have gaps between its marks, so its centre is a mean and needn't be a level. Weight in a distant band can pull a mark far out, and the centre too.", "The shares of the highest filled and the lowest empty state are means over any states that are degenerate with them. Those within 0.3 eV can differ, since a flatter band nearby can outweigh that state.", "The rest of the states lies in shells that aren't named, such as most elements' outer s, or in no orbital, as between the atoms. Most metals' empty p shells aren't projected on, so their neighbours' counts and shares take in part of that weight.", "These states are calculated without spin–orbit coupling, which would split Bi 6p and I 5p, and could mix or swap the make-up of the band edges.", "The remaining notes are on the crystal's structure and ground state.", "The ground state's two gaps alone don't show whether spin–orbit coupling has inverted the bands.", "Without spin–orbit coupling, the gap in r²SCAN+rVV10 of a compound of Pb, Bi or Po can be far wider than the real one, as it is in PbTe and Bi₂Te₃.", "With spin–orbit coupling a gap in r²SCAN+rVV10 is usually too narrow, unless the bands are inverted, so it needn't be nearer the real one than the gap without."], "structure": {"cell": {"a": 8.43, "c": 21.104}, "sites": [["K", "3a", 0, 0, 0], ["K", "3a", 0, 0, 0.4925], ["Bi", "3a", 0, 0, 0.7057], ["Ga", "3a", 0, 0, 0.2098], ["I", "9b", 0.002, 0.4039, 0.4532], ["I", "9b", 0.0701, 0.724, 0.2853]], "relaxed_in": "r²SCAN+rVV10", "starting_structure": "a calculated one from the Alexandria database"}, "values": {"filled_shells": {"K 3p": {"electrons_per_atom": 6.0, "centre_eV": -14.03, "lower_mark_eV": -14.1, "upper_mark_eV": -13.9}, "Bi 6s": {"electrons_per_atom": 2.0, "centre_eV": -11.21, "lower_mark_eV": -13.5, "upper_mark_eV": -5.5}, "Bi 6p": {"electrons_per_atom": 2.3, "centre_eV": null, "lower_mark_eV": null, "upper_mark_eV": -2.5}, "Ga 4s": {"electrons_per_atom": 1.9, "centre_eV": -4.04, "lower_mark_eV": -6.2, "upper_mark_eV": -0.7}, "Ga 4p": {"electrons_per_atom": 1.2, "centre_eV": null, "lower_mark_eV": null, "upper_mark_eV": -2.2}, "I 5p": {"electrons_per_atom": 5.4, "centre_eV": -2.36, "lower_mark_eV": -4.0, "upper_mark_eV": -1.6}}, "shares_within_0.3_eV_of_the_valence_band_top_percent": {"I 5p": 57, "Ga 4s": 30, "Bi 6s": 4, "Bi 6p": 4, "Ga 4p": 2, "the rest": 3}, "shares_within_0.3_eV_of_the_conduction_band_bottom_percent": {"Bi 6p": 47, "Ga 4p": 23, "I 5p": 18, "the rest": 12}, "shares_of_the_highest_filled_state_percent": {"I 5p": 60, "Ga 4s": 32, "Bi 6s": 5, "the rest": 2}, "shares_of_the_lowest_empty_state_percent": {"Bi 6p": 48, "Ga 4p": 27, "I 5p": 14, "the rest": 11}}, "ground_state": {"method": "r²SCAN+rVV10", "program": "our DFT code", "energy_above_hull_meV_per_atom": 78, "magnetic_order": "none"}, "notes_on_the_results": {"notes": ["Part of Bi 6p lies far down, among the s bands, which pull its lower mark down to −10.9 eV, and can pull its centre too, which comes out at −4.50 eV, so neither is given as a value.", "Part of Ga 4p lies far down, among the s bands, which pull its lower mark down to −12.7 eV, and can pull its centre too, which comes out at −4.81 eV, so neither is given as a value.", "The highest energy at which K 3p holds most of the states is −13.98 eV, and the next band begins 0.30 eV above that."]}, "run_times": {"this_property": ["Our DFT code, r²SCAN+rVV10 single point with density of states (10 atoms, 4×4×4 k-mesh, 8×8×8 k-mesh for the density of states): 26 s on 16 vCPUs (AMD EPYC)."]}}